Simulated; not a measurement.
{"formula": "BaSrBiSbO6", "space_group": "R3", "property": "effective masses", "method": {"name": "r²SCAN without spin–orbit coupling or phonons, as the bare bands' conductivity masses, averaged over each edge's carriers at 300 K", "program": "Our DFT code and BoltzTraP2 26.3.1", "known_error": "Without spin–orbit coupling, masses in compounds of Tl, Pb, Bi, Po or At can be far off, and in our tests on two lead chalcogenides were about four times the measured ones or more."}, "notes": ["A carrier's mass is the harmonic mean over directions.", "The distance to the next band is the least at one k-point, among the states within 0.1 eV of the edge.", "Spin–orbit coupling on its heavy atoms can change the masses markedly.", "Coordinates of k are in the reciprocal axes of the conventional cell.", "The remaining notes are on the crystal's structure and ground state.", "With spin–orbit coupling a gap in r²SCAN is usually too narrow, so it needn't be nearer the real one than the gap without."], "structure": {"cell": {"a": 6.05, "c": 14.47}, "sites": [["Ba", "3a", 0, 0, 0], ["Sr", "3a", 0, 0, 0.4884], ["Bi", "3a", 0, 0, 0.7485], ["Sb", "3a", 0, 0, 0.2491], ["O", "9b", 0.0333, 0.5758, 0.9984], ["O", "9b", 0.1036, 0.3654, 0.8382]], "relaxed_in": "r²SCAN", "starting_structure": "a calculated one from the Materials Project"}, "values": {"electron_mass_mₑ": 0.43, "electron_masses_by_direction_mₑ": {"in the ab plane": 0.43, "along c": 0.42}, "electron_density_of_states_mass_mₑ": 0.87, "effective_density_of_conduction_states_at_300_K_per_cm3": 2e+19, "conduction_bottom_at": "zone-boundary point k = (0.5, 0, 0.5)", "distance_to_the_next_conduction_band_eV": 1.91, "hole_mass_mₑ": 1.0, "hole_masses_by_direction_mₑ": {"in the ab plane": 0.99, "along c": 1.1}, "hole_density_of_states_mass_mₑ": 3.5, "effective_density_of_valence_states_at_300_K_per_cm3": 1.7e+20, "valence_top_at": "zone-boundary point k = (0, 0.5, 1)", "distance_to_the_next_valence_band_eV": 1.07}, "ground_state": {"method": "r²SCAN", "program": "our DFT code", "energy_above_hull_meV_per_atom": 21, "magnetic_order": "none"}, "repeats": [{"of": "a calculation of effective masses", "report": ["Carrier masses, on the structure that our DFT code relaxed, by BoltzTraP2 on VASP's bands in r²SCAN without spin–orbit coupling, whose gap is 2.54 eV. They are averaged over the carriers in all of a band edge's valleys at 300 K, with one relaxation time. Below, k is in the reciprocal axes of the conventional cell.", "Electrons, whose edge lies at the zone-boundary point k = (0.5, 0, 0.5): 0.43 mₑ in the ab plane and 0.42 along c, with a harmonic mean of 0.43. Their density-of-states mass, with all bands and valleys, is 0.87 mₑ. At the edge's own wavevector, the next band lies 2.14 eV higher. Among the states within 0.1 eV of the edge, that vertical distance falls to about 1.92 eV.", "Holes, whose edge lies at the zone-boundary point k = (0, 0.5, 1): 0.99 mₑ in the ab plane and 1.05 along c, with a harmonic mean of 1.01. Their density-of-states mass, with all bands and valleys, is 3.54 mₑ. At the edge's own wavevector, the next band lies 1.14 eV lower. Among the states within 0.1 eV of the edge, that vertical distance falls to about 1.06 eV.", "Each run chooses its own uniform k-mesh, which here has 343 points, so part of any difference from another run may be the mesh's."], "run_times": {"this_calculation": ["BoltzTraP2, band interpolation and Boltzmann transport (10 atoms, 2 bands, 643 irreducible k-points): 30 s on 4 vCPUs (AMD EPYC)."]}}], "notes_on_the_results": {"notes": ["The remaining notes are on the crystal's structure and ground state.", "Without spin–orbit coupling, a wide gap in r²SCAN of an oxide of Bi is typically within about 10% of the measured edge of absorption."]}, "run_times": {"this_property": ["Our DFT code, r²SCAN single point with band energies, 2 runs (10 atoms, 4×4×4 k-mesh): 20 s (bands at 60 k-points) and 26 s (bands at 80 k-points) on 4 vCPUs (AMD EPYC).", "Our DFT code, r²SCAN single point with band energies, 4 runs (10 atoms, 4×4×4 k-mesh): from 14 s (bands at 263 k-points) to 24 s (bands at 278 k-points) on 16 vCPUs (AMD EPYC), summing to 73 s.", "BoltzTraP2, band interpolation and Boltzmann transport (10 atoms, 2 bands, 641 irreducible k-points): 31 s on 4 vCPUs (AMD EPYC).", "Together these used 25 vCPU-minutes."]}}